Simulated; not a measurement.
{"formula": "ScTiCu4In2", "space_group": "P4/mmm", "property": "surface energy and work function", "of": {"face": "(1 0 0)", "terminations": ["ScCu2In, with TiCu2In at 2.22 Å beneath it as cut", "TiCu2In, with ScCu2In at 2.22 Å beneath it as cut"]}, "method": {"name": "r²SCAN on a slab", "program": "dft", "known_error": "In our r²SCAN tests, work functions were 0.2 eV too low on average and up to 0.7 (37 faces of 16 crystals), and five elements' mean surface energies within 21% of measurement; compounds' are untested."}, "notes": ["The surface stress is rough: in our test on one face of a metal, it went from 0.8 to 1.9 N/m with the mesh and the thickness.", "The cut breaks 14.4 Cu–Cu (3.14 Å), 14.4 Cu–In (2.68 to 2.76 Å), 7.2 Sc–Cu (2.76 Å), 7.2 Sc–In (3.14 Å), 7.2 Ti–Cu (2.68 Å) and 7.2 Ti–In (3.14 Å) bonds per nm², for the two new faces together.", "The slab's two sides differ, so its energy and stress are their means, and any pair of numbers is in the order of the terminations.", "The slab is bare and stoichiometric. A learned potential (PET-OMat) chose its cut and starting positions, from which r²SCAN relaxed it, with its middle held. A reconstruction may have been missed, and no other thickness was tried."], "values": {"mean_surface_energy_J_per_m2": 1.52, "work_function_eV": [4.18, 4.59], "mean_tensile_surface_stress_averaged_over_directions_N_per_m": 2.3, "outer_atoms_move_out_from_slab_middle_A": [{"Sc": 0.08, "Cu": -0.17, "In": 0.25}, {"Ti": -0.14, "Cu": 0.07, "In": 0.12}]}, "structure": {"cell": {"a": 4.437, "c": 6.281}, "sites": [["Sc", "1a", 0, 0, 0], ["Ti", "1d", 0.5, 0.5, 0.5], ["Cu", "4i", 0, 0.5, 0.2615], ["In", "1b", 0, 0, 0.5], ["In", "1c", 0.5, 0.5, 0]], "relaxed_in": "r²SCAN", "starting_structure": "a calculated one from the Open Quantum Materials Database", "slab": {"atoms": 24, "thickness_A": 13.3, "surface_cell": {"a": 4.44, "b": 6.28, "gamma": 90.0}}}, "ground_state": {"method": "r²SCAN", "program": "dft", "energy_above_hull_meV_per_atom": 25, "magnetic_order": "none"}, "run_times": {"this_property": ["The learned potential PET-OMat, first guess at the structure, which DFT may not use (8 atoms): 8 s on 4 vCPUs (AMD EPYC).", "The learned potential PET-OMat, screening and relaxations of candidate slabs, 4 runs (at most 112 atoms): from 25 s (1 face) to 3.1 min (13 faces) on 16 vCPUs (AMD EPYC), summing to 5.1 min.", "r²SCAN relaxation in a fixed cell, 4 runs (cell with vacuum): from 22 s (16 atoms, 81 k-points, 4 steps) to 2.1 min (48 atoms, 25 k-points, 5 steps) on 16 vCPUs (Intel Xeon), summing to 5.1 min.", "r²SCAN single point, 4 runs: from 45 s (24 atoms, 104 k-points, cell with vacuum) to 75 s (48 atoms, 56 k-points, cell with vacuum) on 16 vCPUs, summing to 3.9 min.", "r²SCAN single point, 4 runs: from 33 s (8 atoms, 1,859 k-points) to 86 s (8 atoms, 1,872 k-points) on 4 vCPUs (Intel Xeon), summing to 4.2 min.", "Together these used 4.0 vCPU-hours.", "These runs were for 4 cuts of its faces together."]}}